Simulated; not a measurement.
{"formula": "Y3ScSn2C", "space_group": "Immm", "property": "optical response and colour of a metal", "method": {"name": "r²SCAN", "program": "dft", "known_error": "In our tests on 21 metals, its reflectance near 633 nm missed the measured one by 4 percentage points in the median, but by 19 to 28 in copper, TiN and AuAl₂, and in an earlier test by 38 in VN."}, "notes": ["The spectrum is that of independent particles, without local fields or spin–orbit coupling. The free electrons' damping isn't calculated, but taken as 0.1 eV. The transitions between bands are smeared by 0.1 eV, and their lifetimes, which would smooth peaks and dips, are left out.", "A reflectance is a flat surface's at normal incidence, and the colour is that of its mirror reflection in daylight. They and ε are means over polarisations. The film is free-standing and has that mean ε, and the sunlight is AM1.5G. The sphere is far smaller than the wavelength, and a value for a range is a mean over photon energy. The dip is the lowest clear local minimum from 390 to 750 nm, and its place is only rough."], "caution": "Some of these results are doubtful; see the notes after them.", "values": {"unscreened_plasma_energy_of_free_electrons_eV": null, "polarisation_of_plasmon_and_onset": "none, as they are those of the mean ε", "lowest_plasmon_eV": null, "interband_onset_eV": null, "reflectance_percent": {"450 nm": 39, "550 nm": 49, "633 nm": 50, "650 nm": 49}, "permittivity_at_633_nm": {"ε1": 8.0, "ε2": 20}, "dip_in_reflectance": {"wavelength_nm": 410, "reflectance_percent": 35}, "interband_ε2": {"0.5 eV": 20, "0.75 eV": 22, "1 eV": 18, "1.25 eV": 16, "1.5 eV": 16, "2 eV": 21, "3 eV": 9.1, "5 eV": 6.8}, "colour_CIELAB": {"L*": 75, "a*": -1, "b*": 10, "C*": 10}, "sunlight_absorbed_by_an_opaque_piece_percent": 54, "daylight_through_a_10_nm_film_percent": 27, "width_of_hyperbolic_range_eV": 0.0, "absorption_of_a_small_sphere_in_water_um2_per_um3": {"400 to 700 nm": 17, "700 to 1350 nm": 4.3}, "mean_interband_ε2_from_800_to_2500_nm": 18}, "structure": {"cell": {"a": 4.559, "b": 4.758, "c": 15.879}, "sites": [["Y", "2a", 0, 0, 0], ["Y", "4j", 0.5, 0, 0.3408], ["Sc", "2c", 0.5, 0.5, 0], ["Sn", "4j", 0.5, 0, 0.1393], ["C", "2d", 0.5, 0, 0.5]], "relaxed_in": "r²SCAN", "starting_structure": "a calculated one from the Alexandria database"}, "ground_state": {"method": "r²SCAN", "program": "dft", "energy_above_hull_meV_per_atom": 12, "magnetic_order": "none"}, "notes_on_the_results": {"notes": ["In this method it is a semimetal, whose few free carriers depend on how the Fermi level is smeared. Their plasma energy comes out about 1.0 eV (1.0 along a, 0.8 along b and 1.2 along c), which is too rough to count as a value, and the plasmon gets none either.", "Up to 8 eV, the mean ε₂ of the transitions between bands has local peaks of 22 at 0.8 eV, 21 at 2.0 eV and 12 at 4.0 eV. It is already over 1 at 0.3 eV, the lowest energy that is looked at, so no onset is given.", "The absorption of a small sphere of it in water has no strong, clear peak between 0.5 and 5 eV, but rises to 65 μm² per μm³ by 5 eV. The sphere's plasmon needs ε₁ near −3.5 and a small ε₂.", "From 4.09 eV to 4.83 eV, ε₁ is negative for one polarisation and positive for another, and that is the widest of several such stretches. But to count as hyperbolic it has to be larger in size than ε₂ in both, and no such range is 0.05 eV wide. Within that stretch it comes nearest at 4.37 eV, where ε is −2.7 + 7.7i along a, −2.8 + 10i along b and 2.4 + 7.2i along c.", "The remaining notes are on the crystal's structure and ground state.", "The ground state's bands, in r²SCAN, touch or overlap only slightly, and that functional can close a real gap."]}, "run_times": {"this_property": ["r²SCAN single point with independent-particle optics (7 atoms, 392 k-points, 196-point k-mesh for the optics, 108 bands, k·p interpolation between the k-points): 65 s on 4 vCPUs (AMD EPYC)."]}}